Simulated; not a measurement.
{"step": "Ru(EtCp)2* → Ru(cyclo[C(CHCH3)CHCHCHCH])(EtCp)* + H*", "covered_by": "(EtCp)*, 1 in the cell, or 0.6 a nm²", "abbreviations": {"EtCp": "ethylcyclopentadienyl, C7H9"}, "face": "Ru(0001)", "about": "Part of a network of reactions for the thermal atomic layer deposition of Ru on itself. The slab was cut from the crystal at rev-vdW-DF2's lattice (a = 2.711, c = 4.276 Å), and is 6.4 Å thick, with its lowest 50% of atoms held. In rev-vdW-DF2's tests of this slab with Cl, CO and an adatom, a finer k-mesh than the energies' moved an energy of adsorption by up to 0.01 eV (0.5%), a wider cell (where the site was the same) by 0.01 eV (0.6%), and more held layers by 0.07 eV (3.3%), where the percentages are of those energies' mean size.", "method": "Plane-wave PAW DFT in our DFT code. rev-vdW-DF2 made the structures and vibrations, from starts that learned potentials proposed, and r²SCAN+rVV10, optB88-vdW and RPBE are single points on those structures. optB88-vdW is close kin to rev-vdW-DF2, so their agreement shows little. RPBE has no dispersion, so it binds large fragments too weakly, to the slab and to each other. A star marks what is adsorbed. Energies are electronic, with no zero-point energy unless they say so. PET-MAD ran with D3 dispersion. The slab is Ru100, with its lowest 50 atoms held, in a cell of 1.59 nm² by 27.5 Å, with a dipole correction. Its k-mesh is 2×2 shifted for structures and 3×3 shifted for energies, which are extrapolated from a Gaussian smearing of 0.2 eV. Each energy had a search for lower electronic states. rev-vdW-DF2's also tested for a magnet, and the other methods have spin only where it found one. In a bond or a structure the slab's atoms are marked (s) and the layer's (l), and z is from the slab's highest atom under the layer alone. Atoms count as bonded within 1.22 times the sum of their covalent radii plus 0.1 Å, and hollows of different stacking aren't told apart. Wavenumbers are with the slab held still, so by the reduced mass the stretch of a bond to one of its atoms is too low, by up to about half where that atom is much the lighter. The layer is held still too, so the stretch of a heavy atom's bond to one of its light atoms can be several times too low. The layer's copies are spectators, and whatever the equation names is added to them. Every structure has that same count, which stay whole on the slab but are arranged anew, and its energy is taken against the layer alone, as its own search arranged it, which needn't be the lowest way. What is added can squeeze the spectators into the rest of a small cell, which can cost more than on a wide face at this coverage. Only a metal atom that is added, bare or in a complex, may bond to spectators, and not if one of its ligands is their like. Any other bond to one counts as another species, and so as another step. Whether such a layer would form, or last at a process's temperature, isn't tested here. Each reactant and product is at its lowest found, in a cell of its own with the whole layer. But Ru(EtCp)2* was sought by landing the free molecule, so a lower form may lie behind a barrier. A path may pass through such a form, and the values still count from the given one.", "the_layer_alone_in_rev-vdW-DF2": {"copies_by_their_bonds": {"C to 1 Ru (×5); H to 1 Ru": 1}}, "search": "The learned potential PET-MAD began 18 scans and 40 guesses with the bonds half made, tried tops in 64 further arrangements of the spectators, and refined the lowest. DFT tried 3 of its lowest paths, and a lower one may exist. Moves between sites, of the spectators too, are taken to be faster than the step.", "known_errors": ["Against 15 barriers of small molecules on Ru, Rh, Ir and NiAl, derived from measurements (three are those of functionals that match molecular beams, one of them RPBE), the mean absolute error was 0.41 eV (46% of the mean size) in rev-vdW-DF2, 0.50 (55%) in r²SCAN+rVV10, 0.35 (39%) in optB88-vdW and 0.16 (18%) in RPBE. On average rev-vdW-DF2 put the 7 from the gas 0.56 eV (77%) too low, the 5 splittings on the surface 0.29 eV (31%) too low and the 3 recombinations 0.28 eV (22%) too high. In rev-vdW-DF2, 29 differences between them of over 0.2 eV (0.87 on average) were 58% off, and 86% had the right sign. So rev-vdW-DF2 missed our pass mark (0.2 eV and 25%, with differences under 50% off and 85% right in sign). RPBE met it. Trends between faces are barely tested. No measured case had a halogen, a precursor or a large ligand, or was on Mo or a silicide.", "In all 26 whole reactions that were checked against tabulated enthalpies (of metal halides, carbonyls and RuO₄), all four methods put the way from the gaseous precursor to the film too far uphill, by a mean 1.6 to 1.9 eV a molecule (47% to 57% of the mean size). Their spread doesn't show this error, and how it's shared among the steps is unknown.", "That check is of clean faces. Among spectators only two values were checked, water's binding among O on Ru and CO's barrier to burning among O on Rh (with 0.44 of a layer, against the measured 0.5), and the mean absolute error was 0.18 eV (20% of the mean size) in rev-vdW-DF2, 0.33 (37%) in r²SCAN+rVV10, 0.18 (21%) in optB88-vdW and 0.27 (30%) in RPBE. These are too few for a pass.", "A lower arrangement may exist. A fragment that is no step's reactant has seldom had such a start.", "Of 161 random states and tops on covered faces, a search twice as long from another seed found one lower by over 0.1 eV for 29 (18%), by 1.12 eV at most, and only a higher one for 25. It found one for 1 of the 2 that had none.", "In 14 random cases with no spin in the narrower cells, VASP's r²SCAN+rVV10 gave the saddles' heights over their two ends within 0.008 eV of this program's on average (1.0% of their mean size), and 0.04 eV at worst."], "outcome": "The top is a saddle that was converged on DFT's forces, with a negative curvature along its mode. DFT relaxations from its two sides gave the structures before and after it. Those could stop at 0.05 eV/Å, so either may be a shelf and no true minimum.", "top_above_the_reactants_eV": {"covered": {"rev-vdW-DF2": 0.49, "r²SCAN+rVV10": 0.44, "optB88-vdW": 0.62, "RPBE": 0.89, "range": "0.45 eV, 74% of their mean size (0.18 eV without RPBE)"}, "clean": {"rev-vdW-DF2": 0.39, "r²SCAN+rVV10": 0.37, "optB88-vdW": 0.52, "RPBE": 0.7}}, "top_above_the_free_molecule_eV": {"covered": {"rev-vdW-DF2": -0.79, "r²SCAN+rVV10": -1.15, "optB88-vdW": -0.74, "RPBE": 1.62, "range": "2.77 eV, 258% of their mean size (0.41 eV without RPBE)", "signs": "differ, but only by RPBE's"}, "clean": {"rev-vdW-DF2": -1.06, "r²SCAN+rVV10": -1.46, "optB88-vdW": -0.93, "RPBE": 1.27}}, "rise_of_the_top_from_the_clean_face_eV": {"rev-vdW-DF2": 0.27, "r²SCAN+rVV10": 0.32, "optB88-vdW": 0.2, "RPBE": 0.34, "range": "0.14 eV, 50% of their mean size (0.12 eV without RPBE)", "signs": "agree"}, "rates": {"about": "By transition-state theory, at kT/h over the highest in free energy of the top and the two sides, with no tunnelling, diffusion or count of equivalent paths. Where two fragments meet, a constant is per site, and is to be multiplied by both coverages. The adsorbate's atoms vibrate harmonically on a rigid slab, with imaginary modes and those under 50 cm⁻¹ raised to that, which understates the entropy of what is loosely bound. They leave out the layer's own vibrations and the entropy of its arrangements. The products apart have no energy here, so no rise to them is counted.", "°C": [200, 300, 400], "forward": {"rev-vdW-DF2_zero_point_change_to_the_top_eV": -0.15, "rev-vdW-DF2_prefactor_over_the_top_at_300_°C_per_s": "4.0e+12", "log10_rate_constant_per_s": {"rev-vdW-DF2": [8.8, 9.6, 10.1], "r²SCAN+rVV10": [9.4, 10.0, 10.5], "optB88-vdW": [7.5, 8.4, 9.1], "RPBE": [4.6, 6.1, 7.1], "range": [4.8, 3.9, 3.4], "range_without_RPBE": [1.9, 1.6, 1.4]}}, "from_the_gas": {"about": "Of an ideal gas that is trapped at every collision, and then either leaves or takes this step, on 15 sites a nm². It assumes a free way to where the path begins, which may be a ready hole in the layer, so the real chance may be orders of magnitude lower.", "collisions_per_site_and_s_at_10_Pa": [4800.0, 4300.0, 4000.0], "log10_chance_per_collision_if_the_way_in_is_free": {"rev-vdW-DF2": [0.0, 0.0, 0.0], "r²SCAN+rVV10": [0.0, 0.0, 0.0], "optB88-vdW": [0.0, 0.0, 0.0], "RPBE": [-20.6, -17.8, -15.7], "range": [20.6, 17.8, 15.7], "range_without_RPBE": [0.0, 0.0, 0.0]}}}, "in_rev-vdW-DF2": {"apart": {"Ru(EtCp)2*": "C to 1 Ru (×3); H to 1 Ru"}, "along_the_path": {"before": {"eV_against_the_top_on_the_structures_mesh": -0.43, "parting_C6–H8_Å": 1.12, "bonded": "C to 1 Ru (×2); C to 2 Ru"}, "top": {"eV_against_the_top_on_the_structures_mesh": 0.0, "parting_C6–H8_Å": 1.44, "bonded": "C to 1 Ru (×5); H to 1 Ru"}, "after": {"eV_against_the_top_on_the_structures_mesh": -0.69, "parting_C6–H8_Å": 2.39, "bonded": "C to 1 Ru (×5); H to 3 Ru"}}, "at_the_top": {"bonds_to_the_slab_Å": {"C6–Ru(s)": [2.37], "H8–Ru(s)": [1.69], "C10–Ru(s)": [2.35], "C12–Ru(s)": [2.51], "C14–Ru(s)": [2.51], "C16–Ru(s)": [2.3]}, "own_bonds_Å": {"C2–C6": 1.52, "Ru1–C9": 2.28, "C6–C9": 1.48, "Ru1–C10": 2.25, "C9–C10": 1.47, "Ru1–C12": 2.21, "C10–C12": 1.47, "Ru1–C14": 2.19, "C12–C14": 1.46, "Ru1–C16": 2.2, "C9–C16": 1.47, "C14–C16": 1.47, "C18–C22": 1.53, "Ru1–C25": 2.17, "C22–C25": 1.5, "Ru1–C26": 2.16, "C25–C26": 1.44, "Ru1–C28": 2.18, "C26–C28": 1.44, "Ru1–C30": 2.18, "C28–C30": 1.43, "Ru1–C32": 2.17, "C25–C32": 1.44, "C30–C32": 1.43}, "bader_charge_e": -0.13, "bader_charges_e": {"Ru1": 0.62, "C2": 0.02, "C6": -0.06, "C9": -0.1, "C10": -0.2, "C12": -0.18, "C14": -0.18, "C16": -0.22, "C18": 0.03, "C22": 0.07, "C25": -0.08, "C26": -0.11, "C28": -0.1, "C30": -0.1, "C32": -0.11}, "work_function_eV": {"the_layer_alone": 4.48, "with_it": 3.58}, "wavenumbers_cm-1": "833i 27 33 42 57 65 81 86 102 123 137 167 187 217 221 257 268 305 343 353 371 391 405 419 436 454 469 503 565 578 585 610 624 705 708 731 750 768 785 806 810 815 840 849 871 886 938 950 954 964 1000 1006 1020 1030 1032 1039 1041 1056 1109 1139 1182 1189 1213 1238 1249 1272 1276 1299 1323 1345 1346 1360 1367 1373 1379 1420 1424 1426 1441 1449 1456 1830 2887 2906 2945 2947 2949 2963 2993 3009 3021 3088 3105 3114 3119 3122 3127 3134 3145", "to_the_nearest_spectators_Å": ["H15–H(l) 2.30"], "structure_Å": "Ru1 0.00 0.00 4.07; C2 1.32 -3.37 3.13; H3 1.27 -4.47 3.17; H4 2.27 -3.12 2.61; H5 1.36 -2.97 4.15; C6 0.13 -2.81 2.38; H7 -0.82 -3.11 2.85; H8 -0.03 -3.87 1.42; C9 0.12 -1.34 2.23; C10 1.28 -0.44 2.28; H11 2.30 -0.73 2.52; C12 0.81 0.95 2.25; H13 1.44 1.82 2.42; C14 -0.66 0.92 2.20; H15 -1.33 1.77 2.34; C16 -1.07 -0.49 2.21; H17 -2.09 -0.84 2.41; C18 -3.61 0.78 4.79; H19 -3.26 0.79 3.75; H20 -3.47 1.79 5.21; H21 -4.69 0.57 4.77; C22 -2.87 -0.28 5.62; H23 -3.29 -0.29 6.64; H24 -3.06 -1.28 5.20; C25 -1.39 -0.08 5.73; C26 -0.67 1.17 5.76; H27 -1.12 2.16 5.66; C28 0.73 0.89 5.92; H29 1.52 1.63 5.97; C30 0.89 -0.53 5.99; H31 1.83 -1.06 6.10; C32 -0.41 -1.13 5.88; H33 -0.63 -2.19 5.90; Ru(s) 0.12 -2.96 0.01; Ru(s) 1.52 -0.60 -0.06; Ru(s) 0.14 1.73 -0.04; Ru(s) -1.27 -0.60 -0.08; H(l) -2.45 3.77 2.55"}}, "notes": ["In RPBE the reactant lies above the free molecule at this structure, so barriers and rates from that state mean little there."], "doubts": ["The barrier to getting through the layer from the gas has no estimate here, and may be what limits this step."], "run_times": ["a search for a fragment's layers with the learned potential PET-MAD (244 atoms): 4,527 s on 16 vCPUs (AMD EPYC).", "anneals by molecular dynamics, and relaxations with a learned potential, and not DFT (116 atoms): 98 s on one shared H100.", "relaxations with a learned potential, and not DFT (116 atoms): 2 s on one shared H100.", "rev-vdW-DF2 relaxation of a slab in our DFT code, 5 runs (116 atoms): 309 to 689 s each on 16 vCPUs (AMD EPYC).", "rev-vdW-DF2 single point on a slab in our DFT code, with a search for lower electronic states, 3 runs (116 to 149 atoms): 76 to 972 s each on 16 vCPUs (AMD EPYC).", "a search for a fragment's poses with the learned potential PET-MAD (133 atoms): 593 s on 16 vCPUs (AMD EPYC).", "a search for a step's saddles with the learned potential PET-MAD, 2 runs (133 to 149 atoms): 1,042 to 2,401 s each on 16 vCPUs (AMD EPYC, Intel Xeon).", "a search for a fragment's poses among spectators with the learned potential PET-MAD (149 atoms): 814 s on 16 vCPUs (AMD EPYC).", "rev-vdW-DF2 search for a saddle and its ends in our DFT code, with the learned potential PET-MAD choosing the steps (149 atoms): 2,691 s on 16 vCPUs (AMD EPYC).", "r²SCAN+rVV10 single point on a slab in our DFT code, with a search for lower electronic states, 2 runs (116 to 149 atoms): 404 to 516 s each on 16 vCPUs (AMD EPYC).", "optB88-vdW single point on a slab in our DFT code, with a search for lower electronic states, 2 runs (116 to 149 atoms): 115 to 264 s each on 16 vCPUs (AMD EPYC, Intel Xeon).", "RPBE single point on a slab in our DFT code, with a search for lower electronic states, 2 runs (116 to 149 atoms): 81 to 124 s each on 16 vCPUs (AMD EPYC).", "rev-vdW-DF2 force constants of an adsorbate by finite differences in our DFT code, 6 runs (149 atoms): 1,441 to 3,878 s each on 16 vCPUs (AMD EPYC, Intel Xeon)."]}